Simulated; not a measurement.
{"formula": "Sc2Co12P7", "space_group": "P-6", "property": "surface energy and work function", "of": {"face": "(1 0 -1 0)", "terminations": ["Co, with P at 0.11 Å, Co at 0.24 Å and Co at 0.54 Å beneath it as cut", "Co, with P at 0.16 Å and Sc at 0.45 Å beneath it as cut"]}, "method": {"name": "r²SCAN on a slab", "program": "dft", "known_error": "In our r²SCAN tests on four faces of Fe and Ni, work functions were 0.25 to 1.0 eV too low, and Fe's mean surface energy matched measurement; other magnets' are untested."}, "notes": ["The slab was started in the crystal's magnetic order, and no other was tried at the face.", "The surface stress is rough: in our test on one face of a metal, it went from 0.8 to 1.9 N/m with the mesh and the thickness.", "The moments are sizes, for each element's outermost atoms, however deep those lie. Each is within a sphere whose radius is about 0.4 of its atom's shortest bond, so a change in that bond at the face changes the value by that alone.", "The cut breaks 22.6 Co–Co (2.58 to 2.65 Å), 19.3 Co–P (2.11 to 2.43 Å), 9.7 Sc–Co (2.85 to 3.06 Å) and 6.4 Sc–P (2.73 Å) bonds per nm², for the two new faces together.", "The slab's two sides differ, so its energy and stress are their means, and any pair of numbers is in the order of the terminations.", "The slab is bare and stoichiometric. A learned potential (PET-OMat) chose its cut and starting positions, from which r²SCAN relaxed it, with its middle held. A reconstruction may have been missed, and no other thickness was tried.", "The remaining notes are on the crystal's structure and ground state.", "r²SCAN puts the magnetic metals Cr, Fe and Co too low in energy beside many of their compounds, so one that has been made can seem unstable, most of all where that element is among its competing phases.", "r²SCAN can give a metal moments that are too large, or that the real one lacks, and can choose the wrong order."], "structure": {"cell": {"a": 8.843, "c": 3.51}, "sites": [["Sc", "1a", 0, 0, 0], ["Sc", "1d", "1/3", "2/3", 0.5], ["Co", "3j", 0.1012, 0.3949, 0], ["Co", "3j", 0.3923, 0.2153, 0], ["Co", "3k", 0.0504, 0.77, 0.5], ["Co", "3k", 0.5351, 0.102, 0.5], ["P", "1e", "2/3", "1/3", 0], ["P", "3j", 0.0802, 0.6291, 0], ["P", "3k", 0.2578, 0.0421, 0.5]], "relaxed_in": "r²SCAN", "starting_structure": "a calculated one from the Materials Project", "slab": {"atoms": 42, "thickness_A": 15.3, "surface_cell": {"a": 3.51, "b": 8.84, "gamma": 90.0}}}, "values": {"mean_surface_energy_J_per_m2": 2.01, "work_function_eV": [4.76, 4.2], "mean_tensile_surface_stress_averaged_over_directions_N_per_m": 0.4, "outer_atoms_move_out_from_slab_middle_A": [{"Co": -0.29}, {"Co": -0.15}], "moment_within_spheres_of_topmost_atoms_μB": [{"Co": 1.43}, {"Co": 1.07}], "their_moment_within_spheres_in_the_crystal_μB": [{"Co": 1.19}, {"Co": 0.36}]}, "ground_state": {"method": "r²SCAN", "program": "dft", "energy_above_hull_meV_per_atom": 1, "magnetic_order": "ferromagnetic"}, "run_times": {"this_property": ["The learned potential PET-OMat, first guess at the structure, which DFT may not use (21 atoms): 10 s on 4 vCPUs (Intel Xeon).", "The learned potential PET-OMat, screening and relaxations of candidate slabs, 4 runs: from 46 s to 2.8 min (both of those: at most 96 atoms, 1 face) on 16 vCPUs, summing to 7.4 min.", "r²SCAN relaxation in a fixed cell, with its SCF unconverged, 2 runs (105 atoms, 16 k-points, spin-polarised, cell with vacuum): 3.8 to 6.9 min each on one H100 GPU.", "r²SCAN relaxation in a fixed cell, out of memory (105 atoms, 16 k-points, spin-polarised, cell with vacuum): 8 s on 32 vCPUs (AMD EPYC).", "r²SCAN relaxation in a fixed cell (42 atoms, 55 k-points, spin-polarised, cell with vacuum, 6 steps): 11 s on one H100 GPU.", "r²SCAN single point, 2 runs (spin-polarised): 4.9 min (42 atoms, 112 k-points, cell with vacuum) and 5.4 min (21 atoms, 1,008 k-points) on 16 vCPUs.", "r²SCAN single point (21 atoms, 960 k-points, spin-polarised): 9 s on one H100 GPU.", "r²SCAN relaxation in a fixed cell, 2 runs (63 atoms, 33 k-points, spin-polarised, cell with vacuum): 5.2 min (6 steps) and 7.7 min (9 steps) on 16 vCPUs (AMD EPYC).", "r²SCAN single point, 2 runs (63 atoms, 64 k-points, spin-polarised, cell with vacuum): 5.9 to 7.1 min each on 16 vCPUs (AMD EPYC).", "Together these used 12 vCPU-hours and 11 min of an H100.", "These runs were for 4 cuts of its faces together."]}}